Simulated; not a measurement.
{"formula": "ZrCoCuIn", "space_group": "F-43m", "property": "plasma frequency and Fermi velocity", "method": {"name": "r²SCAN", "program": "The DFT code and BoltzTraP2 26.3.1", "known_error": "In our tests on 28 metals, its plasma frequencies missed the measured ones by 13% in the median and were mostly too high, most of all in the magnets Fe and FeSn, at 1.7 and 2.6 times the measured."}, "notes": ["BoltzTraP2 interpolated the bands from 1248 irreducible k-points. The sums over the Fermi surface are at 300 K, without spin–orbit coupling, averaged over magnetic domains. The plasma frequency is Drude's, unscreened. All electrons are taken to have one mean free path λ, which isn't calculated. Correlations that make electrons heavier are left out.", "These are the figures of the magnetic order that is given, and can change much with that order.", "The remaining notes are on the crystal's structure and ground state.", "r²SCAN puts the magnetic metals Cr, Fe and Co too low in energy beside many of their compounds, so one that has been made can seem unstable, most of all where that element is among its competing phases.", "r²SCAN can give a metal moments that are too large, or that the real one lacks, and can choose the wrong order."], "caution": "The crystal's structure or ground state is in some doubt; see the notes after the results.", "values": {"plasma_frequency_eV": 2.25, "rms_fermi_velocity_1e5_m_per_s": 3.03, "resistivity_times_mean_free_path_1e-16_ohm_m2": 32.3}, "structure": {"cell": {"a": 6.364}, "sites": [["Zr", "4a", 0, 0, 0], ["Co", "4c", 0.25, 0.25, 0.25], ["Cu", "4d", 0.75, 0.75, 0.75], ["In", "4b", 0.5, 0.5, 0.5]], "relaxed_in": "r²SCAN", "starting_structure": "a calculated one from the Open Quantum Materials Database"}, "ground_state": {"method": "r²SCAN", "program": "dft", "energy_above_hull_meV_per_atom": 35, "magnetic_order": "antiferromagnetic"}, "notes_on_the_results": {"notes": ["On their own k-mesh, these sums have 0.34 states per eV and atom at the Fermi level.", "The remaining notes are on the crystal's structure and ground state.", "In its magnetic order, a distortion strains the crystal by up to 0.2% and shifts atoms by up to 0.01 Å, which is averaged out in the structure that is given."]}, "run_times": {"this_property": ["r²SCAN single point with band energies, 8 runs (8 atoms, 864 k-points, spin-polarised): from 19 s (bands at 80 k-points) to 45 s (bands at 320 k-points) on 16 vCPUs (AMD EPYC), summing to 4.6 min.", "BoltzTraP2, band interpolation and Boltzmann transport, 4 runs (8 atoms, 8 bands): from 4 s (80 irreducible k-points) to 9 s (1,248 irreducible k-points) on 4 vCPUs (AMD EPYC), summing to 22 s.", "Together these used 75 vCPU-minutes."]}}